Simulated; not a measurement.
{"formula": "Gd4GaSbS9", "space_group": "Aea2", "property": "orbital make-up of the electronic states", "method": {"name": "r²SCAN, with Löwdin's projections of the states", "program": "our DFT code", "known_error": "In our tests on 61 crystals, our DFT code and VASP agreed within 0.05 eV on a centre and 1 point on a share nine times in ten, but another choice of orbitals often changes a share by 10 to 60% of itself, and typically moves a centre by 0.1 eV, or by 0.3 for an early metal's d and 0.7 for a metal's p."}, "notes": ["Our DFT code projects the states on free atoms' orbitals, made orthogonal by Löwdin's method, and our own script averages over energy, so counts and shares are approximate.", "A shell's centre is the mean energy of the middle 80% of its filled states, over all its element's atoms, and its marks are the means around their 10% and 90% points. Its count includes its share of the bonds, so a formally empty shell has one too.", "r²SCAN puts Gd's filled 4f states about 3 eV too high, and its empty ones too low.", "Energies are from the valence-band top, and states are counted down to −12 eV, or −17 for Gd 5d, Ga 4s, Ga 4p, Sb 5s, Sb 5p and S 3p. A shell may have gaps between its marks, so its centre is a mean and needn't be a level. Weight in a distant band can pull a mark far out, and the centre too.", "The shares of the highest filled and the lowest empty state are means over any states that are degenerate with them. Those within 0.3 eV can differ, since a flatter band nearby can outweigh that state.", "The rest of the states lies in shells that aren't named, such as most elements' outer s, or in no orbital, as between the atoms. Most metals' empty p shells aren't projected on, so their neighbours' counts and shares take in part of that weight.", "The d shell of Gd is wide enough to take in part of the neighbours' states, so its weight in the filled states can be too high.", "These states are calculated without spin–orbit coupling, which would split Gd 4f and Sb 5p.", "The remaining notes are on the crystal's structure and ground state.", "The gap in r²SCAN is typically 20 to 30% too narrow, by our tests.", "r²SCAN can choose the wrong magnetic order, or give one to a crystal that really has none."], "caution": "The crystal's structure or ground state is in some doubt; see the notes after the results.", "values": {"filled_shells": {"Gd 5d": {"electrons_per_atom": 1.8, "centre_eV": null, "lower_mark_eV": null, "upper_mark_eV": -0.9}, "Gd 4f": {"electrons_per_atom": 7.1, "centre_eV": -4.21, "lower_mark_eV": -4.4, "upper_mark_eV": -4.0}, "Ga 4s": {"electrons_per_atom": 0.9, "centre_eV": -7.41, "lower_mark_eV": -12.9, "upper_mark_eV": -4.3}, "Ga 4p": {"electrons_per_atom": 1.7, "centre_eV": null, "lower_mark_eV": null, "upper_mark_eV": -1.8}, "Sb 5s": {"electrons_per_atom": 1.8, "centre_eV": -7.97, "lower_mark_eV": -13.5, "upper_mark_eV": -1.4}, "Sb 5p": {"electrons_per_atom": 2.4, "centre_eV": null, "lower_mark_eV": null, "upper_mark_eV": -0.9}, "S 3p": {"electrons_per_atom": 4.7, "centre_eV": -1.96, "lower_mark_eV": -4.1, "upper_mark_eV": -0.5}}, "shares_within_0.3_eV_of_the_valence_band_top_percent": {"S 3p": 86, "Gd 5d": 5, "Sb 5p": 3, "Sb 5s": 2, "Gd 4f": 2, "the rest": 2}, "shares_within_0.3_eV_of_the_conduction_band_bottom_percent": {"Gd 4f": 76, "Gd 5d": 11, "Sb 5p": 4, "S 3p": 4, "Ga 4s": 1, "the rest": 4}, "shares_of_the_highest_filled_state_percent": {"S 3p": 84, "Gd 5d": 5, "Sb 5p": 4, "Sb 5s": 3, "Gd 4f": 2, "the rest": 2}, "shares_of_the_lowest_empty_state_percent": {"Gd 5d": 38, "Gd 4f": 27, "S 3p": 10, "Sb 5p": 9, "Ga 4s": 6, "Sb 5s": 1, "Ga 4p": 1, "the rest": 8}}, "structure": {"cell": {"a": 13.603, "b": 13.979, "c": 14.227}, "sites": [["Gd", "8b", 0.0995, 0.1719, 0], ["Gd", "8b", 0.1041, 0.1102, 0.4509], ["Gd", "8b", 0.185, 0.1661, 0.718], ["Gd", "8b", 0.1878, 0.3906, 0.4909], ["Ga", "8b", 0.0909, 0.3951, 0.227], ["Sb", "8b", 0.1141, 0.4213, 0.7633], ["S", "4a", 0, 0, 0.0069], ["S", "4a", 0, 0, 0.6359], ["S", "8b", 0.011, 0.1925, 0.8198], ["S", "8b", 0.0697, 0.2536, 0.5747], ["S", "8b", 0.0812, 0.0936, 0.2543], ["S", "8b", 0.0997, 0.4097, 0.935], ["S", "8b", 0.1882, 0.3019, 0.1324], ["S", "8b", 0.1977, 0.4865, 0.3143], ["S", "8b", 0.2451, 0.2326, 0.3861], ["S", "8b", 0.247, 0.0581, 0.0702]], "relaxed_in": "r²SCAN", "starting_structure": "a measured one from the Crystallography Open Database"}, "ground_state": {"method": "r²SCAN", "program": "our DFT code", "energy_above_hull_meV_per_atom": 0, "magnetic_order": "antiferromagnetic", "kind_of_order_is_decided_in_this_method": false}, "notes_on_the_results": {"notes": ["Part of Gd 5d lies far down, among the s bands, which pull its lower mark down to −11.6 eV, and can pull its centre too, which comes out at −3.30 eV, so neither is given as a value.", "Part of Ga 4p lies far down, among the s bands, which pull its lower mark down to −12.1 eV, and can pull its centre too, which comes out at −5.99 eV, so neither is given as a value.", "Part of Sb 5p lies far down, among the s bands, which pull its lower mark down to −11.5 eV, and can pull its centre too, which comes out at −3.94 eV, so neither is given as a value.", "The remaining notes are on the crystal's structure and ground state.", "The magnetic order is undecided, since the lowest states are too close to rank with confidence."]}, "run_times": {"this_property": ["Our DFT code, r²SCAN single point with density of states (60 atoms, 3×3×3 k-mesh, 144-point k-mesh for the density of states, spin-polarised): 37 min on 16 vCPUs (AMD EPYC)."]}}